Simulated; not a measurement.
{"formula": "YSF", "space_group": "P4/nmm", "property": "surface energy and band edges", "of": {"face": "(1 0 0)", "termination": "half a plane of YSF, with YSF at 1.89 Å beneath it as cut"}, "method": {"name": "r²SCAN on a slab", "program": "dft"}, "notes": ["The cut leaves half of one plane on each side, and a face that ends in a whole plane can have very different values.", "The cut breaks 15.5 Y–S (2.81 Å) and 7.8 Y–F (2.44 Å) bonds per nm², for the two new faces together.", "The slab is bare and stoichiometric. A learned potential (PET-OMat) chose its cut and starting positions, from which r²SCAN relaxed it.", "The remaining notes are on the crystal's structure and ground state.", "The gap in r²SCAN is typically 20 to 30% too narrow, by our tests."], "caution": "Some of these results are doubtful; see the notes after them.", "values": {"surface_energy_J_per_m2": null, "ionisation_energy_eV": null, "electron_affinity_eV": null}, "structure": {"origin_choice": 2, "cell": {"a": 3.777, "c": 6.822}, "sites": [["Y", "2c", 0.25, 0.25, 0.227], ["S", "2c", 0.25, 0.25, 0.6457], ["F", "2a", 0.75, 0.25, 0]], "relaxed_in": "r²SCAN", "starting_structure": "a calculated one from the Materials Project", "slab": {"atoms": 48, "thickness_A": 15.1, "surface_cell": {"a": 3.78, "b": 13.64, "gamma": 90.0}}}, "ground_state": {"method": "r²SCAN", "program": "dft", "energy_above_hull_meV_per_atom": 0, "magnetic_order": "none"}, "notes_on_the_results": {"notes": ["More than 3.5 Å below the face, neighbouring atoms move 0.5 Å against each other as the slab relaxes, so it may no longer be a piece of this crystal. So its figures are unreliable, and none is given as a value.", "The remaining notes are on the crystal's structure and ground state.", "Only estimates put some other structures of this formula higher, so one may still be lower. They rest partly on a stored DFT result in the DFT code's r²SCAN, and partly on a structure that a learned potential relaxed, and DFT didn't."], "on_the_method": {"known_error": "None applies, since it gives no value."}}, "run_times": {"this_property": ["The learned potential PET-OMat, first guess at the structure, which DFT may not use (6 atoms): 7 s on 4 vCPUs (Intel Xeon).", "The learned potential PET-OMat, screening and relaxations of candidate slabs, 3 runs (at most 128 atoms): from 40 s (1 face) to 2.3 min (12 faces) on 16 vCPUs, summing to 3.6 min.", "r²SCAN relaxation in a fixed cell, 2 runs (25 k-points, cell with vacuum): 9 s (12 atoms, 4 steps) and 14 s (18 atoms, 2 steps) on 4 vCPUs (AMD EPYC).", "r²SCAN relaxation in a fixed cell, 5 runs (cell with vacuum): from 11 s (36 atoms, 15 k-points, 5 steps) to 82 s (48 atoms, 10 k-points, 10 steps) on 16 vCPUs (AMD EPYC), summing to 2.4 min.", "r²SCAN single point, 10 runs: from 6 s (6 atoms, 144 k-points) to 29 s (24 atoms, 18 k-points, cell with vacuum) on 4 vCPUs (AMD EPYC), summing to 2.0 min.", "r²SCAN single point, 4 runs (cell with vacuum): from 13 s (30 atoms, 18 k-points) to 27 s (48 atoms, 12 k-points) on 16 vCPUs (AMD EPYC), summing to 72 s.", "r²SCAN single point with band energies, 3 runs (cell with vacuum): from 10 s (18 atoms, 36 k-points, bands at 23 k-points) to 47 s (42 atoms, 18 k-points, bands at 26 k-points) on 16 vCPUs (AMD EPYC), summing to 85 s.", "r²SCAN single point with band energies, 2 runs (6 atoms, bands at 1 k-point): 5 s (108 k-points) and 5 s (64 k-points) on 4 vCPUs (AMD EPYC).", "HSE06 single point (6 atoms, 108 k-points): 7 s on 16 vCPUs (AMD EPYC).", "HSE06 single point, 3 runs (cell with vacuum): from 36 s (12 atoms, 16 k-points) to 4.1 min (30 atoms, 8 k-points) on 16 vCPUs (AMD EPYC), summing to 7.7 min.", "Together these used 4.6 vCPU-hours.", "These runs were for 4 cuts of its faces together."]}}